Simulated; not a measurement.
{"kind": "a ferroelectric domain wall in a random alloy", "material": "Al₀.₈₃₃Ga₀.₁₆₇N", "phase": "wurtzite (P6₃mc), whose non-polar parent has flat hexagonal layers. That phase is assumed, and needn't be the stable one, nor switch in practice", "condition": "on its own relaxed lattice", "wall": "180° wall on (21-30), an IDB* with a kink every 2½ cells, whose step moves those kinks", "method": "Plane-wave PAW DFT at 0 K, with no applied field and no zero-point energy, in the DFT code, whose builds are named with the runs below. The main method is r²SCAN+rVV10, on whose forces the structures were relaxed. The periodic cell has 216 sites and two walls, and is 28 Å long. It holds one random arrangement (number 2), with the guests spread evenly over the planes, and its lattice is the single domain's, relaxed in the host's shape. The wall's energy is the mean of four walls, from two cells in which the domains have changed places, so that the alloy's local preference for either domain cancels. One wall was then put at four places, 1.0 Å apart, which climbing elastic bands join. The learned potential PET-MAD proposed starts and steps. It relaxed 6 shaken copies of each single domain, 11 of each place of the wall and several starting paths for each band, and DFT tried the lowest. A copy of a single domain in which a row had reversed wasn't counted, though in a rich alloy one can be lower. The values in r²SCAN, PBEsol, LDA and HSE06 are single points on the main method's structures, stretched as each one's lattice of the pure host is, which tend to agree better than separate relaxations would. In a rich alloy the pure host's stretch leaves the other methods under stress. The DFT code's energies are on a shifted 2×2×1 k-mesh, at a cutoff of 540 eV (510 in HSE06). Its search for lower electronic states was on for each of those points, which were closed shells, without spin. Each step reverses only two columns, so its barrier goes by the few cations in those, and no mean is given.", "numerical_checks": "One arrangement in a small cell is only a sample. Along one series of AlScN the wall's energy strayed from a smooth trend by up to about 20%. Barriers hold only for the cell that is named, since in AlN eight lone defects' effects on one changed by 100% of their mean size, on average, in a cell of twice the area.", "series": ["The 180° wall on (21-30), an IDB* with a kink every 2½ cells, whose step moves those kinks, in AlN alloyed with Ga, in arrangement 2, changing the share of its Al that is replaced", "The 180° wall on (21-30), an IDB* with a kink every 2½ cells, whose step moves those kinks, in AlN with about 17% of its Al replaced, in arrangement 2, changing the guests"], "lab_check": "No measured barrier or binding energy was found, nor any directly measured wall energy, so those are unchecked. The main method met five of six marks on walls' structure and gap, which were set beforehand. At GaN's (10-10) wall one domain's Ga layers lie 7.5 pm along c from the other's N layers, against a measured 8 ± 1 (7% less), and the wall expands by 4.7 pm, against 0 ± 4, which is the miss (1.7% of the planes' spacing; Labat et al., doi:10.1021/acsnano.5b03857). That plane is lower than (11-20), as is seen. The gap there is unchanged within 0.4%, where luminescence suggests a fall of 0.55% (arXiv:1607.04036). That met its mark only barely, so small changes of a gap shouldn't be trusted. In GaN with 31% Sc, the steps between facing columns are 2% larger for the metals, and 15% smaller for N, than those imaged in a film that its authors modelled at that share (arXiv:2312.08645).", "wall_energy_mJ_per_m2": {"r²SCAN+rVV10": 312, "r²SCAN": 297, "PBEsol": 304, "LDA": 321, "HSE06": 299}, "agreement": "The methods agree on the sign of the wall's energy, and span 7% of the largest value.", "frame": "The wall lies in the xy plane, with the domain A above it and B below, and a step moves it upwards, so that B grows. From the non-polar parent, A's cations are shifted against its anions towards +x, and B's towards −x, and at a 90° wall both towards +z as well. A row is a line of atoms along x.", "steps": [{"band": 1, "cations_in_the_rows_that_reverse": {"Al": 3, "Ga": 1}, "barrier_upwards_and_downwards_eV": {"r²SCAN+rVV10": [1.09, 1.084], "r²SCAN": [1.094, 1.088], "PBEsol": [0.999, 0.994], "LDA": [1.038, 1.034], "HSE06": [1.079, 1.073]}}, {"band": 2, "cations_in_the_rows_that_reverse": {"Ga": 1, "Al": 3}, "barrier_upwards_and_downwards_eV": {"r²SCAN+rVV10": [1.109, 1.133], "r²SCAN": [1.113, 1.137], "PBEsol": [1.016, 1.039], "LDA": [1.058, 1.075], "HSE06": [1.099, 1.122]}}, {"band": 3, "cations_in_the_rows_that_reverse": {"Al": 4}, "barrier_upwards_and_downwards_eV": {"r²SCAN+rVV10": [1.154, 1.11], "r²SCAN": [1.155, 1.113], "PBEsol": [1.063, 1.017], "LDA": [1.094, 1.056], "HSE06": [1.136, 1.098]}}], "in_r²SCAN+rVV10": {"lattice_Å": {"a": 3.115, "c": 5.012}, "shift_between_the_domains_as_a_share_of_the_pure_host's": 1.019, "wall's_area_in_the_cell_Å2": 82.6, "pure_host's_wall_energy_mJ_per_m2": 292, "bonds_and_charges": {"about": "An ion's neighbours are the counter-ions within 1.27 times the mean of its three shortest bonds.", "in_a_single_domain": {"Al": {"ions_by_number_of_neighbours": {"4": 90}, "shortest_mean_longest_bond_Å": [1.876, 1.89, 1.911], "least_and_most_Bader_charge": [2.5, 2.5]}, "N": {"least_and_most_Bader_charge": [-2.5, -1.88]}, "Ga": {"ions_by_number_of_neighbours": {"4": 18}, "shortest_mean_longest_bond_Å": [1.924, 1.941, 1.958], "least_and_most_Bader_charge": [1.65, 1.66]}}, "within_2.9_Å_of_the_walls": {"Al": {"ions_by_number_of_neighbours": {"4": 40}, "shortest_mean_longest_bond_Å": [1.849, 1.884, 1.925], "least_and_most_Bader_charge": [2.5, 2.51]}, "N": {"least_and_most_Bader_charge": [-2.51, -2.08]}, "Ga": {"ions_by_number_of_neighbours": {"4": 8}, "shortest_mean_longest_bond_Å": [1.903, 1.935, 1.99], "least_and_most_Bader_charge": [1.66, 1.68]}}}}, "gap_on_the_k-mesh,_which_misses_Γ,_in_a_single_domain_and_with_the_walls_eV": {"r²SCAN+rVV10": [5.19, 5.08], "HSE06": [6.01, 5.9]}, "structure_in_r²SCAN+rVV10": {"about": "The atoms within 2.9 Å of the plane where the domains were joined, in Å.", "cell": [[10.025, 0.0, 0.0], [0.0, 8.241, 0.0], [-0.009, 2.941, 27.606]], "atoms": ["Ga -0.441 2.356 -2.739", "N 2.680 2.362 -2.751", "Al 4.579 2.344 -2.725", "N 7.641 2.355 -2.735", "Al 2.067 4.114 -2.403", "N 0.179 4.160 -2.388", "Al 7.080 4.121 -2.398", "N 5.194 4.089 -2.379", "Al -0.448 7.648 -1.712", "N 2.706 7.674 -1.761", "Al 4.590 7.660 -1.707", "N 7.688 7.655 -1.716", "Al 2.106 1.171 -1.416", "N 0.195 1.126 -1.416", "Al 7.084 1.161 -1.406", "N 5.167 1.165 -1.397", "Al -0.437 4.750 -0.721", "N 2.682 4.689 -0.737", "Al 4.595 4.735 -0.730", "N 7.673 4.722 -0.728", "Ga 2.094 6.465 -0.391", "N 0.104 6.484 -0.359", "Al 7.097 6.457 -0.386", "N 5.176 6.467 -0.383", "Ga 0.254 1.774 0.403", "N 2.239 1.757 0.370", "Al 5.270 1.771 0.380", "N 7.193 1.766 0.379", "Al 2.779 3.498 0.717", "N -0.334 3.555 0.726", "Al 7.778 3.502 0.703", "N 4.686 3.500 0.676", "Al 0.248 7.070 1.423", "N 2.162 7.089 1.445", "Al 5.271 7.074 1.402", "N 7.193 7.064 1.398", "Al 2.791 0.583 1.716", "N -0.364 0.562 1.765", "Al 7.776 0.574 1.703", "N 4.680 0.582 1.706", "Al 0.285 4.133 2.394", "N 2.181 4.127 2.388", "Ga 5.285 4.127 2.386", "N 7.222 4.150 2.366", "Al 2.766 5.889 2.744", "N -0.333 5.880 2.752", "Al 7.798 5.897 2.732", "N 4.657 5.923 2.743"]}, "run_times": ["r²SCAN+rVV10 relaxation of the unit cell, with starts or steps proposed by the learned potential PET-MAD, and its Berry phases (4 atoms): 26 s on 8 vCPUs (AMD EPYC).", "r²SCAN+rVV10 relaxations and elastic bands of a clean wall in the DFT code, with starts or steps proposed by the learned potential PET-MAD (108 atoms): 710 s on 8 vCPUs (AMD EPYC).", "r²SCAN+rVV10 single points, with a search for lower electronic states (108 atoms): 142 s on 8 vCPUs (AMD EPYC).", "r²SCAN+rVV10 relaxations of the alloy's two single domains, in the DFT code, with starts or steps proposed by the learned potential PET-MAD (216 atoms): 394 s on 16 vCPUs (Intel Xeon).", "r²SCAN+rVV10 relaxations of the alloy with the wall at one place, in the DFT code, with starts or steps proposed by the learned potential PET-MAD, 5 runs (216 atoms): 182 to 273 s each on 16 vCPUs (AMD EPYC, Intel Xeon).", "r²SCAN+rVV10 elastic bands of one step of the wall, in the DFT code, with starts or steps proposed by the learned potential PET-MAD, 3 runs (216 atoms): 861 to 1,270 s each on 16 vCPUs (AMD EPYC, Intel Xeon).", "r²SCAN+rVV10 single points, with a search for lower electronic states (216 atoms): 879 s on 16 vCPUs (Intel Xeon).", "r²SCAN relaxation of the unit cell, with starts or steps proposed by the learned potential PET-MAD, and its Berry phases (4 atoms): 22 s on 8 vCPUs (AMD EPYC).", "r²SCAN single points, with a search for lower electronic states (216 atoms): 326 s on 16 vCPUs (AMD EPYC).", "PBEsol relaxation of the unit cell, with starts or steps proposed by the learned potential PET-MAD, and its Berry phases (4 atoms): 20 s on 8 vCPUs (AMD EPYC).", "PBEsol single points, with a search for lower electronic states (216 atoms): 297 s on 16 vCPUs (AMD EPYC).", "LDA relaxation of the unit cell, with starts or steps proposed by the learned potential PET-MAD, and its Berry phases (4 atoms): 17 s on 8 vCPUs (AMD EPYC).", "LDA single points, with a search for lower electronic states (216 atoms): 263 s on 16 vCPUs (AMD EPYC).", "HSE06 relaxation of the unit cell, with starts or steps proposed by the learned potential PET-MAD (4 atoms): 19 s on 8 vCPUs (AMD EPYC).", "HSE06 single points, with a search for lower electronic states (216 atoms): 118 s on one H200."]}